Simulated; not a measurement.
{"formula": "TiFeRuGe", "space_group": "F-43m", "property": "piezoelectric response", "method": {"name": "r²SCAN, from the Berry phases and stresses of strained cells, the Born charges and the vibrations at Γ, at 0 K", "program": "dft", "known_error": "In our tests of r²SCAN on three crystals like wurtzite, d₃₃ was 2 to 20% from the measured one, and a soft crystal's coefficients, or those whose electrons' and atoms' parts largely cancel, can be much further off."}, "notes": ["The coefficients are the independent ones of one domain, in Voigt's notation, with x along a and y in the plane of a and b. e is for a held strain, and d for a free crystal. Both change sign in the inverted crystal.", "The remaining notes are on the crystal's structure and ground state.", "r²SCAN puts the magnetic metals Cr, Fe and Co too low in energy beside many of their compounds, so one that has been made can seem unstable, most of all where that element is among its competing phases.", "In an intermetallic compound, boride, carbide or silicide of a transition metal, the gap in r²SCAN can be too wide as well as too narrow."], "values": {"largest_longitudinal_e_C_per_m2": 0.11, "largest_longitudinal_d_pC_per_N": 0.4, "largest_shear_d_pC_per_N": 0.8, "size_of_hydrostatic_d_pC_per_N": 0.0, "largest_longitudinal_g_mV_m_per_N": 0.9, "largest_thickness_coupling_k2_percent": 0.0, "largest_shear_thickness_coupling_k2_percent": 0.0, "largest_clamped_film_e31f_C_per_m2": 0.11, "largest_harvesting_figure_GPa": 0.03, "e_C_per_m2": {"e14": 0.1}, "d_pC_per_N": {"d14": 0.8}, "elastic_constants_GPa": {"C11": 415, "C12": 149, "C44": 127}}, "structure": {"cell": {"a": 5.907}, "sites": [["Ti", "4a", 0, 0, 0], ["Fe", "4c", 0.25, 0.25, 0.25], ["Ru", "4d", 0.75, 0.75, 0.75], ["Ge", "4b", 0.5, 0.5, 0.5]], "relaxed_in": "r²SCAN", "starting_structure": "a calculated one from the Open Quantum Materials Database"}, "ground_state": {"method": "r²SCAN", "program": "dft", "energy_above_hull_meV_per_atom": 84, "magnetic_order": "none"}, "notes_on_the_results": {"notes": ["The longitudinal e is largest in size along [111], at +0.11 C/m². Of that, −0.02 comes from the electrons with the atoms held, and +0.13 from the atoms' shifts, to which the vibration at 224 cm⁻¹ (73% Ge and 15% Ru, by kinetic energy) gives +0.90.", "A plate's most nearly longitudinal thickness vibration has a coupling k² of under 0.1%, however the plate is cut. A shear thickness vibration's k² is under 0.1% in any cut.", "In a film that its substrate holds in the plane, the transverse coefficient e₃₁,f, which is the charge on its faces for a stretch in the plane, is up to 0.11 C/m² in size, with the film's normal along (x, y, z) = (0.42, 0.42, 0.80). With that normal, e₃₁,f is −0.11 C/m² for a stretch along (x, y, z) = (0.71, −0.71, 0.00), against −0.04 for one across that. Of the −0.11, +0.02 comes from the electrons with the atoms held, and −0.13 from the atoms' shifts, to which the vibration at 224 cm⁻¹ (73% Ge and 15% Ru, by kinetic energy) gives −0.88. The harvesting figure e₃₁,f²/ε is under 0.1 GPa.", "In size, the largest longitudinal d is 0.4 pC/N, along [111]. The largest voltage coefficient g of a plate with electrodes on its faces, which is d over the free crystal's permittivity, both along its normal, is 0.9 mV m/N, along [111]. The largest shear coefficient of any cut is 0.8 pC/N in size, with the field along [001], and the shear in the plane normal to the field. The crystal isn't polar, so an equal pressure on all sides gives no polarisation."]}, "run_times": {"this_property": ["r²SCAN DFPT Γ-point phonons, permittivity and Born charges with their ground state (4 atoms, 9×9×9 k-mesh, 14×14×14 k-mesh for the density and further k-points of its own for the field's response): 50 s on 4 vCPUs (Intel Xeon).", "r²SCAN single point with Berry-phase polarisation, 3 runs (4 atoms, 11×11×11 k-mesh): 5 to 17 s each on 4 vCPUs (AMD EPYC), summing to 39 s.", "Together these used 5.9 vCPU-minutes."]}}